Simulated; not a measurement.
{"formula": "Fe3Ir", "space_group": "P4/mmm", "property": "Mössbauer parameters", "of": {"nucleus": "193Ir"}, "method": {"name": "r²SCAN", "program": "dft", "known_error": "These runs use the DFT code's usual PAW data, as the ground state did."}, "notes": ["The hyperfine field rests on the calculated magnetic order, leaves out its orbital and dipolar parts, which can be as large, and isn't given as a value. It has hardly been tested at this nucleus, and may be several times off.", "Spin–orbit coupling is left out, which can move the gradients at and beside Ir. In our tests it moved some heavy elements' by next to nothing, and Bi's in Bi₂Se₃ by over half.", "The gradients are those of the magnetic state, whose order, uneven filling of the orbitals or slight distortion can give a site a gradient or an asymmetry that the structure's symmetry forbids.", "The remaining notes are on the crystal's structure and ground state.", "The magnetic orders were compared without spin–orbit coupling, which is strong on Ir, and can change which is lowest.", "r²SCAN can give a metal moments that are too large, or that the real one lacks, and can choose the wrong order."], "values": {"sites": {"Ir": {"isomer_shift_mm_per_s": 0.7, "quadrupole_splitting_mm_per_s": 0.69, "Vzz_1e21_V_per_m2": 4.48, "asymmetry": 0, "Vzz_axis": "along c", "contact_hyperfine_field_T": null}}}, "structure": {"cell": {"a": 4.17, "c": 2.93}, "sites": [["Fe", "1a", 0, 0, 0], ["Fe", "2e", 0, 0.5, 0.5], ["Ir", "1c", 0.5, 0.5, 0]], "relaxed_in": "r²SCAN", "starting_structure": "a calculated one from the Alexandria database"}, "ground_state": {"method": "r²SCAN", "program": "dft", "energy_above_hull_meV_per_atom": 0, "magnetic_order": "ferromagnetic"}, "notes_on_the_results": {"notes": ["The parameters are for atoms at rest. Velocities are for the γ ray of 73 keV. The splitting has the sign of eQVzz, for the ground level's tabulated quadrupole moment Q of +751 mb (Stone, IAEA, INDC(NDS)-0833, 2021).", "At Ir the calculation gives a contact hyperfine field of −156.1 T, counted as positive along the crystal's net spin moment.", "By Löwdin's projections in the DFT code, Ir's d orbitals hold 8.13 electrons, and dxy + dx²−y² − (dxz + dyz)/2 − dz² is +0.05, with z along the axis of Vzz. These counts move charge from anions to cations, so they compare only between sites with like neighbours, and to about 0.03 electron. A positive imbalance makes Vzz more positive, but uneven p orbitals, which aren't counted, often outweigh it.", "The isomer shift is against Ir metal, from the density at the nucleus by a straight line that is fitted to the measured shifts of 7 sites. So few sites make the known error itself unsure, and five of them are complex ions, which we calculated in salts of our own choice."]}, "run_times": {"this_property": ["r²SCAN single point with electric field gradients (4 atoms, 19,494 k-points, spin-polarised): 40 s on 16 vCPUs (Intel Xeon).", "r²SCAN single point with electric field gradients on a coarser k-mesh as a check (4 atoms, 7,448 k-points, spin-polarised): 54 s on 4 vCPUs (Intel Xeon).", "r²SCAN single point (4 atoms, 3,872 k-points, spin-polarised): 63 s on 4 vCPUs (AMD EPYC).", "Together these used 18 vCPU-minutes."]}}